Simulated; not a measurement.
{"material": "amorphous SiO₂/largely crystalline HfO₂ with an oxide layer of 75% Zr and 25% B", "family": "dipole layers between amorphous silica and largely crystalline hafnia", "design": {"dopant": "B", "codopant": "Zr", "share": 75}, "added_cations_1e14_per_cm2": {"B": 1.81, "Zr": 5.44}, "method": "Learned potentials made this structure. NEP89 quenched the two films, and PET-MAD relaxed them, and then, with every mass set to 25 u, melted the middle of the stack at 5000 K, held it at 3200 K for 4.5 ps, cooled it to 1400 K in 9 ps and then to 100 K, and relaxed it. r²SCAN at 500 eV (PAW, Γ point, dipole correction) then relaxed it for up to 12 steps, towards 0.12 eV/Å. Atoms tagged 0 stayed where the potentials put them, and those tagged 2 moved as one body. The undoped stacks' and crystalline oxides' values were calculated beforehand in the DFT code, with the same PAW files. A threshold shift is the vacuum step of a blank, which is the same stack with a layer of HfO₂, less this stack's.", "check_against_measurements": "This method missed its check: for six elements, differences between mean shifts were 0.32 V off, where 0.25 was allowed and predicting no change gives 0.44. That supports a large change's direction, and not its size. The other quantities are unchecked. No measured shift was compared for B. No measured shift was compared for Zr.", "limits": "There is no silicon channel, gate metal or fixed charge, and the layer was put at the interface by hand. The potentials have no explicit long-range electrostatics. PET-MAD's energies favour large dipoles more than r²SCAN's do, so it probably exaggerates differences between layers. The slab's free faces can set its gap. The melt's height is fixed by an assumed volume for each oxide, which the added thickness mostly repeats.", "note": "This is one small glass. Its step scatters from glass to glass by 0.6 to 1.2 V, depending on the layer, so only the mean of many is a prediction. A state's shares are as the DFT code divides it among the atoms, and another division would give other shares.", "zero_of_the_shifts": "The blank only adds HfO₂ to HfO₂, which should shift nothing, yet its vacuum step lies 0.26 ± 0.05 V from that of the stack with no layer, for an unknown cause. So the zero of these shifts is unsure by about that much, and those from the blank were mostly more negative than the measured ones. This layer's mean shift is negative from the blank and positive from the stack with no layer, so the calculation doesn't show which way it moves a threshold.", "threshold_shift_of_all_cells_V": {"mean": -0.106, "standard_error": 0.074, "cells": 128, "mean_from_the_stack_with_no_layer": 0.158}, "r2SCAN": {"vacuum_step_hafnia_less_silica_eV": -1.444, "slab_gap_eV": 3.839, "highest_filled_state_shares": {"Si": 0.0, "O": 0.95, "Hf": 0.05, "Zr": 0.0, "B": 0.0}, "lowest_empty_state_shares": {"Si": 0.0, "O": 0.33, "Hf": 0.14, "Zr": 0.52, "B": 0.0}, "threshold_shift_V": -0.577, "largest_force_left_eV_per_angstrom": 0.103, "dopants": {"B": {"effective_coordination_number": 2.99, "oxygen_bond_angstrom": 1.364, "share_of_its_oxygens_on_Si": 0.5, "share_of_its_oxygens_on_Hf": 0.33}, "Zr": {"effective_coordination_number": 4.64, "oxygen_bond_angstrom": 2.032, "share_of_its_oxygens_on_Si": 0.28, "share_of_its_oxygens_on_Hf": 0.68}}, "Si_O_Si_bridges": 43, "oxygens_on_one_Si": 10, "O_O_bonds": 0}, "structure_from_the_learned_potentials": {"cell_angstrom": [10.5, 10.5, 29.0], "elements": "Si O O Si O O Si O O O O O O O O O O O Si Si O Si O O O O Si Si O O Si O O Si Si O Si O Si Si O O O O Si Si O O O O O O O Si Si O O O Si Si Si O O Si O O O Si O O O Si O Hf Hf O Hf O O O Hf O O Hf O O O O O O Hf Hf Hf O O O O Hf O Hf Hf O O Hf Hf O O Hf O Hf Hf O Hf O Hf O Hf O O O O O Hf O O Hf O O O Hf O O O O O O O O O O O Hf O Hf O Zr O O O B O O O O Zr O O O Zr Zr O Zr O O Zr B O", "tags": "11011001011100100110111101100100010001010000011110010010001101101000101011122212211221222112121122221112122112222112111122112212112121122122111211111111111111111111111", "positions_angstrom": [[5.643, 10.151, 10.976], [3.151, 6.526, 10.01], [6.627, 9.704, 5.511], [9.675, 2.305, 12.112], [0.87, 4.908, 14.5], [6.718, 4.893, 7.705], [4.509, 2.993, 8.418], [5.9, 2.897, 9.238], [7.6, 8.615, 7.803], [8.226, 2.002, 12.7], [5.565, 6.367, 11.886], [6.87, 10.022, 9.926], [5.556, 5.339, 5.368], [1.045, 4.351, 6.029], [4.294, 9.952, 10.044], [8.348, 3.036, 8.368], [1.243, 9.675, 5.642], [7.3, 4.787, 10.31], [1.738, 6.242, 10.81], [0.204, 8.68, 6.418], [5.855, 8.938, 12.037], [7.923, 6.633, 13.919], [2.637, 0.209, 12.37], [0.717, 7.383, 10.278], [4.457, 6.346, 7.487], [6.463, 7.379, 14.107], [5.382, 7.662, 12.906], [7.862, 9.688, 6.588], [9.864, 2.401, 6.331], [1.218, 4.74, 10.475], [4.021, 10.445, 8.528], [7.293, 3.114, 5.92], [2.915, 6.08, 5.395], [0.844, 3.232, 9.992], [3.371, 5.82, 8.55], [4.822, 3.277, 6.839], [7.117, 3.914, 8.949], [7.288, 8.184, 17.026], [1.555, 5.878, 6.284], [7.024, 6.172, 11.116], [3.652, 4.265, 8.968], [3.831, 10.454, 5.407], [1.917, 5.953, 7.865], [3.85, 1.557, 8.617], [6.113, 4.17, 6.366], [1.446, 0.67, 11.374], [7.157, 7.339, 10.012], [1.901, 6.364, 12.442], [5.724, 0.952, 11.894], [1.891, 1.73, 6.26], [5.171, 9.845, 7.546], [1.821, 2.084, 10.639], [8.015, 0.734, 7.077], [0.844, 2.901, 6.765], [1.926, 6.017, 14.021], [9.223, 9.119, 5.91], [2.683, 10.059, 7.692], [0.941, 3.118, 8.378], [0.253, 8.806, 9.642], [7.705, 8.735, 9.423], [2.395, 0.167, 6.205], [3.985, 8.158, 13.572], [3.393, 5.486, 14.496], [8.362, 2.306, 6.897], [1.135, 9.993, 10.3], [4.749, 7.971, 5.489], [0.517, 7.113, 6.027], [4.431, 6.442, 5.873], [9.194, 8.981, 9.999], [0.293, 8.938, 8.025], [9.862, 2.85, 10.58], [5.069, 9.499, 5.947], [7.951, 5.282, 14.802], [6.038, 1.914, 19.325], [0.978, 5.505, 19.403], [3.674, 9.024, 21.813], [4.792, 7.276, 22.101], [6.156, 0.273, 23.574], [7.552, 6.829, 19.861], [3.673, 5.53, 21.813], [4.789, 0.275, 22.099], [10.22, 3.856, 19.878], [10.319, 3.54, 12.958], [7.455, 9.018, 23.202], [3.674, 2.027, 21.811], [2.023, 7.488, 19.109], [8.924, 5.522, 21.813], [6.201, 2.019, 21.615], [8.599, 0.269, 23.624], [5.193, 5.423, 16.024], [5.571, 7.113, 17.318], [2.206, 9.023, 23.206], [6.633, 5.118, 19.607], [3.35, 3.777, 23.625], [7.324, 5.629, 17.64], [5.037, 3.658, 20.019], [8.599, 3.767, 23.623], [4.789, 3.778, 22.099], [8.604, 7.271, 23.63], [7.452, 2.018, 23.2], [7.75, 10.156, 17.023], [8.113, 6.314, 12.326], [0.953, 8.861, 17.158], [2.204, 2.025, 23.201], [8.722, 7.163, 18.368], [0.908, 3.776, 23.575], [8.926, 9.018, 21.812], [2.108, 7.198, 17.108], [6.176, 2.72, 15.029], [10.043, 7.27, 22.105], [10.039, 3.77, 22.1], [0.955, 9.014, 21.622], [7.454, 5.52, 23.202], [0.72, 2.592, 14.933], [0.566, 9.076, 19.361], [3.356, 7.278, 23.632], [9.229, 2.394, 18.803], [3.851, 8.101, 16.732], [2.316, 3.8, 19.694], [10.401, 0.562, 19.921], [6.202, 9.017, 21.618], [6.162, 7.271, 23.575], [1.781, 1.774, 19.626], [10.19, 7.243, 20.007], [6.158, 3.774, 23.573], [2.204, 5.526, 23.205], [9.662, 0.0, 16.174], [0.951, 2.019, 21.617], [7.605, 3.357, 19.624], [3.795, 4.034, 18.312], [6.202, 5.521, 21.617], [5.764, 3.108, 17.595], [0.952, 5.519, 21.619], [4.912, 5.763, 18.704], [9.214, 9.103, 18.381], [3.35, 0.277, 23.624], [8.923, 2.018, 21.809], [2.288, 10.303, 19.281], [0.912, 7.27, 23.58], [0.908, 0.275, 23.575], [7.761, 0.958, 18.657], [4.621, 1.792, 16.209], [5.614, 0.35, 17.352], [10.04, 0.27, 22.1], [2.319, 5.303, 17.701], [4.13, 9.842, 18.443], [7.306, 0.051, 15.115], [0.089, 0.956, 12.24], [2.891, 0.563, 16.141], [0.459, 3.666, 14.129], [3.639, 3.638, 16.055], [8.719, 3.056, 17.016], [0.698, 1.996, 17.94], [5.209, 8.34, 18.884], [7.23, 4.094, 16.21], [3.598, 1.954, 18.321], [1.522, 7.287, 15.017], [1.161, 10.039, 14.527], [3.199, 9.955, 14.073], [0.918, 1.099, 16.104], [4.953, 0.356, 19.999], [6.658, 1.24, 13.675], [9.08, 7.66, 14.427], [10.396, 6.167, 17.761], [10.445, 8.754, 15.322], [4.074, 4.84, 15.488], [4.695, 0.713, 14.444]]}, "structure_after_r2SCAN": {"cell_angstrom": [10.5, 10.5, 29.0], "elements": "Si O O Si O O Si O O O O O O O O O O O Si Si O Si O O O O Si Si O O Si O O Si Si O Si O Si Si O O O O Si Si O O O O O O O Si Si O O O Si Si Si O O Si O O O Si O O O Si O Hf Hf O Hf O O O Hf O O Hf O O O O O O Hf Hf Hf O O O O Hf O Hf Hf O O Hf Hf O O Hf O Hf Hf O Hf O Hf O Hf O O O O O Hf O O Hf O O O Hf O O O O O O O O O O O Hf O Hf O Zr O O O B O O O O Zr O O O Zr Zr O Zr O O Zr B O", "tags": "11011001011100100110111101100100010001010000011110010010001101101000101011122212211221222112121122221112122112222112111122112212112121122122111211111111111111111111111", "positions_angstrom": [[5.592, 10.136, 10.928], [3.14, 6.54, 9.993], [6.627, 9.704, 5.511], [9.618, 2.264, 12.04], [0.75, 4.945, 14.36], [6.718, 4.893, 7.705], [4.509, 2.993, 8.418], [5.896, 2.908, 9.241], [7.6, 8.615, 7.803], [8.161, 1.847, 12.517], [5.571, 6.386, 11.806], [6.832, 10.024, 9.897], [5.556, 5.339, 5.368], [1.045, 4.351, 6.029], [4.25, 9.869, 10.017], [8.348, 3.036, 8.368], [1.243, 9.675, 5.642], [7.323, 4.788, 10.298], [1.705, 6.259, 10.742], [0.204, 8.68, 6.418], [5.878, 8.995, 12.068], [7.905, 6.594, 13.849], [2.642, 0.168, 12.318], [0.686, 7.401, 10.23], [4.457, 6.346, 7.487], [6.44, 7.332, 14.059], [5.384, 7.652, 12.845], [7.862, 9.688, 6.588], [9.864, 2.401, 6.331], [1.188, 4.751, 10.442], [4.021, 10.445, 8.528], [7.293, 3.114, 5.92], [2.915, 6.08, 5.395], [0.848, 3.232, 9.981], [3.371, 5.82, 8.55], [4.822, 3.277, 6.839], [7.117, 3.914, 8.949], [7.242, 8.086, 16.837], [1.555, 5.878, 6.284], [7.035, 6.187, 11.062], [3.652, 4.265, 8.968], [3.831, 10.454, 5.407], [1.917, 5.953, 7.865], [3.85, 1.557, 8.617], [6.113, 4.17, 6.366], [1.454, 0.687, 11.354], [7.152, 7.35, 9.966], [1.852, 6.398, 12.356], [5.596, 0.991, 11.752], [1.891, 1.73, 6.26], [5.171, 9.845, 7.546], [1.845, 2.113, 10.648], [8.015, 0.734, 7.077], [0.844, 2.901, 6.765], [1.857, 6.008, 13.908], [9.223, 9.119, 5.91], [2.683, 10.059, 7.692], [0.941, 3.118, 8.378], [0.23, 8.837, 9.632], [7.698, 8.754, 9.412], [2.395, 0.167, 6.205], [3.951, 8.066, 13.456], [3.302, 5.423, 14.362], [8.362, 2.306, 6.897], [1.111, 10.033, 10.266], [4.749, 7.971, 5.489], [0.517, 7.113, 6.027], [4.431, 6.442, 5.873], [9.175, 9.024, 10.005], [0.293, 8.938, 8.025], [9.865, 2.819, 10.526], [5.069, 9.499, 5.947], [7.916, 5.194, 14.638], [6.011, 1.808, 19.106], [0.96, 5.4, 19.17], [3.631, 8.927, 21.561], [4.749, 7.178, 21.85], [6.114, 0.176, 23.322], [7.547, 6.725, 19.623], [3.63, 5.432, 21.562], [4.746, 0.177, 21.847], [10.186, 3.782, 19.628], [10.083, 3.544, 12.934], [7.412, 8.921, 22.951], [3.631, 1.929, 21.56], [2.015, 7.405, 18.917], [8.882, 5.424, 21.562], [6.158, 1.921, 21.364], [8.556, 0.171, 23.373], [5.14, 5.312, 15.832], [5.536, 7.029, 17.086], [2.164, 8.926, 22.955], [6.622, 5.022, 19.373], [3.307, 3.679, 23.374], [7.316, 5.516, 17.412], [5.016, 3.562, 19.78], [8.556, 3.67, 23.372], [4.746, 3.68, 21.848], [8.561, 7.173, 23.379], [7.409, 1.921, 22.948], [7.703, 10.058, 16.847], [8.128, 6.356, 12.254], [1.002, 8.844, 17.01], [2.161, 1.928, 22.95], [8.703, 7.052, 18.12], [0.865, 3.678, 23.324], [8.883, 8.921, 21.561], [2.084, 7.119, 16.928], [6.144, 2.599, 14.826], [10.0, 7.173, 21.853], [9.996, 3.673, 21.848], [0.912, 8.916, 21.371], [7.412, 5.422, 22.951], [0.772, 2.618, 14.756], [0.547, 8.996, 19.136], [3.313, 7.18, 23.381], [9.208, 2.274, 18.592], [3.824, 8.047, 16.517], [2.308, 3.726, 19.475], [10.357, 0.473, 19.664], [6.16, 8.919, 21.367], [6.119, 7.173, 23.324], [1.786, 1.701, 19.404], [10.159, 7.141, 19.754], [6.115, 3.676, 23.322], [2.161, 5.428, 22.954], [9.632, 0.012, 16.051], [0.908, 1.921, 21.366], [7.59, 3.258, 19.39], [3.787, 3.957, 18.084], [6.159, 5.423, 21.366], [5.741, 3.013, 17.375], [0.909, 5.422, 21.368], [4.911, 5.67, 18.475], [9.207, 8.986, 18.101], [3.307, 0.179, 23.372], [8.881, 1.92, 21.558], [2.272, 10.224, 19.106], [0.87, 7.172, 23.329], [0.866, 0.178, 23.323], [7.732, 0.852, 18.47], [4.59, 1.693, 16.015], [5.586, 0.263, 17.161], [9.997, 0.172, 21.849], [2.326, 5.229, 17.481], [4.087, 9.731, 18.225], [7.306, -0.084, 14.939], [0.11, 0.984, 12.228], [2.845, 0.491, 15.966], [0.36, 3.688, 14.018], [3.6, 3.521, 15.832], [8.696, 2.91, 16.786], [0.696, 1.958, 17.741], [5.159, 8.229, 18.676], [7.204, 3.964, 16.009], [3.582, 1.875, 18.107], [1.487, 7.297, 14.873], [1.09, 9.996, 14.391], [3.142, 9.833, 14.003], [0.88, 1.098, 15.901], [4.909, 0.262, 19.767], [6.605, 1.098, 13.508], [9.051, 7.594, 14.405], [10.433, 6.129, 17.494], [10.39, 8.743, 15.253], [4.015, 4.74, 15.302], [4.696, 0.523, 14.326]]}, "run_times": ["melt and quench of 2 cells with the learned potential PET-MAD, 64 runs (167 atoms): 2,121 to 6,222 s each on 4 vCPUs (AMD EPYC, Intel Xeon).", "r²SCAN relaxation, 128 runs (167 atoms): 126 to 1,137 s each on 16 vCPUs (AMD EPYC, Intel Xeon).", "HSE06 single point, 4 runs (167 atoms): 639 to 1,405 s each on 16 vCPUs (AMD EPYC, Intel Xeon)."]}